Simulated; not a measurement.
{"formula": "SmPtGa", "space_group": "Pnma", "property": "plasma frequency and Fermi velocity", "method": {"name": "r²SCAN", "program": "Our DFT code and BoltzTraP2 26.3.1", "known_error": "In our tests on 28 metals, its plasma frequencies missed the measured ones by 13% in the median and were mostly too high, most of all in the magnets Fe and FeSn, at 1.7 and 2.6 times the measured."}, "notes": ["BoltzTraP2 interpolated the bands from 959 irreducible k-points. The sums over the Fermi surface are at 300 K, without spin–orbit coupling. The plasma frequency is Drude's, unscreened. All electrons are taken to have one mean free path λ, which isn't calculated. Correlations that make electrons heavier are left out.", "The remaining notes are on the crystal's structure and ground state.", "Sm is calculated as trivalent, with its 4f electrons held in the core, so their moment and levels are left out. Its PAW file is pslibrary's, regenerated with an added f projector that was set by agreement with VASP.", "The ground state's values with spin–orbit coupling are our DFT code's without it, plus the changes that VASP finds in r²SCAN, since our DFT code can't add it with our PAW files that hold 4f electrons in the core."], "structure": {"cell": {"a": 7.074, "b": 4.456, "c": 7.671}, "sites": [["Sm", "4c", 0.0164, 0.25, 0.1981], ["Pt", "4c", 0.2827, 0.25, 0.9035], ["Ga", "4c", 0.1707, 0.25, 0.5766]], "relaxed_in": "r²SCAN", "starting_structure": "a calculated one from the Materials Project"}, "values": {"plasma_frequency_eV": 3.77, "rms_fermi_velocity_1e5_m_per_s": 4.5, "resistivity_times_mean_free_path_1e-16_ohm_m2": 16.8, "lowest_plasma_frequency_eV": 3.13, "highest_plasma_frequency_eV": 4.15, "resistivity_times_mean_free_path_along_best_axis_1e-16_ohm_m2": 14.1, "resistivity_times_mean_free_path_along_worst_axis_1e-16_ohm_m2": 24.0}, "ground_state": {"method": "r²SCAN", "program": "our DFT code", "energy_above_hull_meV_per_atom": 0, "magnetic_order_without_4f_moments": "none"}, "notes_on_the_results": {"notes": ["The plasma frequency is 4.15 eV along b, 3.96 along a and 3.13 along c, with a root mean square of 3.77. On their own k-mesh, these sums have 0.54 states per eV and atom at the Fermi level.", "The resistivity times λ is 14.1 × 10⁻¹⁶ Ω m² along b, 15.0 along a and 24.0 along c, with a harmonic mean of 16.8."]}, "run_times": {"this_property": ["Our DFT code, r²SCAN single point with band energies, 7 runs (12 atoms, 180 k-points): from 13 s (bands at 69 k-points) to 44 s (bands at 959 k-points) on 16 vCPUs (AMD EPYC), summing to 2.6 min.", "BoltzTraP2, band interpolation and Boltzmann transport, 4 runs (12 atoms, 8 bands): from 3 s (69 irreducible k-points) to 6 s (959 irreducible k-points) on 4 vCPUs (AMD EPYC), summing to 18 s.", "Together these used 43 vCPU-minutes."]}}